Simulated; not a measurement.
{"formula": "K2FeNpO6", "space_group": "Fm-3m", "property": "magnetic ground state among collinear orders", "method": {"name": "r²SCAN+U (U = 2.5 eV on Fe and 1 eV on Np)", "program": "dft", "known_error": "On oxides and halides with a U in our tests, it told rightly whether a magnet has a net moment or is an antiferromagnet in 158 of 184, missed measured ordered moments by 0.3 μB on average, and gave an order to 10 of 11 that really have none."}, "notes": ["The moments are spins alone, and a site's is that within a sphere whose radius is about 0.4 of its atom's shortest bond.", "The values with spin–orbit coupling rest on a further run, with no atom moved and the spins started along c. All the others leave it out.", "In our tests on oxides, the gap in r²SCAN with a U missed measured ones by 0.5 eV on average, and was about as often too wide as too narrow.", "With spin–orbit coupling a gap in r²SCAN+U is usually too narrow, so it needn't be nearer the real one than the gap without."], "caution": "Some of these results are doubtful; see the notes after them.", "values": {"magnetic_order": "antiferromagnetic", "kind_of_order_is_decided_in_this_method": true, "net_moment_μB_per_formula_unit": 0.0, "site_moments_μB": {"Fe": [3.97, -3.97], "Np": [0.1, -0.1], "O": [0.05, -0.05]}, "with_spin_orbit": {"sizes_of_spin_moments_μB": {"Fe": 3.97}}, "without_it_on_the_same_k_points": {"sizes_of_spin_moments_μB": {"Fe": 3.97}}, "list_of_orders": [{"order": "the ground state's order (spins opposed in 2/3 of the Fe–Fe pairs at 5.73 Å)", "energy_meV_per_magnetic_atom": -6.8}, {"order": "parallel spins", "energy_meV_per_magnetic_atom": 0}, {"order": "spins opposed in half of the Fe–Fe pairs at 5.73 Å", "energy_meV_per_magnetic_atom": 25}, {"order": "no moments", "energy_meV_per_magnetic_atom": 2937}]}, "structure": {"cell": {"a": 8.103}, "sites": [["K", "8c", 0.25, 0.25, 0.25], ["Fe", "4a", 0, 0, 0], ["Np", "4b", 0.5, 0.5, 0.5], ["O", "24e", 0.2507, 0, 0]], "relaxed_in": "r²SCAN+U (U = 2.5 eV on Fe and 1 eV on Np)", "starting_structure": "a calculated one from the Alexandria database"}, "ground_state": {"method": "r²SCAN+U", "program": "dft", "energy_above_hull_meV_per_atom": 70}, "notes_on_the_results": {"notes": ["By their coarse meshes of k-points, the list's energies can be several meV off.", "Spins are opposed in 2/3 of the Fe–Fe pairs at 5.73 Å and in none at 8.10 Å. The spins form alternating (100) layers, 4.1 Å apart.", "This is the lowest state found from four collinear starts. The list's distances and energies, per Fe, are from rougher runs with fewer k-points, on the structure relaxed from parallel spins. With the full k-points, and relaxed only where that promised a gain, this state lies 6.7 meV per Fe below parallel spins. Relaxing this order promised next to no gain, so its structure is the one to which the parallel start relaxed. In the list, the state at +2937 is a metal."]}}